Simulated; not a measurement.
{"formula": "La2PdSn4", "space_group": "Amm2", "property": "electric field gradients and quadrupole couplings", "method": {"name": "r²SCAN", "program": "our DFT code", "known_error": "In our tests on 74 crystals, 83 quadrupole couplings of various elements lay typically 10% from the measured ones, and within 25% four times in five, though small ones can be far off."}, "notes": ["The gradients are for atoms at rest. Vzz is the tensor's principal value of largest size. A coupling is the size of eQVzz/h, for the isotope's tabulated quadrupole moment Q (Stone, IAEA, INDC(NDS)-0833, 2021). A site's number counts its element's sites in the structure's order.", "Spin–orbit coupling is left out, which can move the gradients at and beside Sn. In our tests it moved some heavy elements' by next to nothing, and Bi's in Bi₂Se₃ by over half.", "The gradient at Pd is what is left of large parts that cancel. In our repeats of gradients over 0.3 × 10²¹ V/m² that passed our other checks, our DFT code's and VASP's sizes differed by over a quarter at 3 of 36 sites of Pd and 12 of 55 of Pt."], "caution": "Some of these results are doubtful; see the notes after them.", "values": {"sites": {"La1": {"Vzz_1e21_V_per_m2": -3.16, "asymmetry": 0.37, "Vzz_axis": "along a", "isotope": "139La", "quadrupole_coupling_size_MHz": 15.8, "highest_NQR_line_MHz": 3.33}, "La2": {"Vzz_1e21_V_per_m2": -2.74, "asymmetry": 0.9, "Vzz_axis": "along a", "isotope": "139La", "quadrupole_coupling_size_MHz": 13.7, "highest_NQR_line_MHz": 2.67}, "Pd": {"Vzz_1e21_V_per_m2": 1.0, "asymmetry": 0.45, "isotope": "105Pd", "quadrupole_coupling_size_MHz": 15.9, "highest_NQR_line_MHz": 4.61}, "Sn1": {"Vzz_1e21_V_per_m2": -21.4, "asymmetry": 0.95}, "Sn2": {"Vzz_1e21_V_per_m2": -7.94, "asymmetry": 0.5}, "Sn3": {"Vzz_1e21_V_per_m2": -15.9, "asymmetry": 0.3}, "Sn4": {"Vzz_1e21_V_per_m2": 22.5, "asymmetry": 0.89}}}, "structure": {"cell": {"a": 4.543, "b": 4.562, "c": 18.534}, "sites": [["La", "2a", 0, 0, 0], ["La", "2b", 0.5, 0, 0.2133], ["Pd", "2a", 0, 0, 0.7908], ["Sn", "2a", 0, 0, 0.3678], ["Sn", "2a", 0, 0, 0.6498], ["Sn", "2b", 0.5, 0, 0.5529], ["Sn", "2b", 0.5, 0, 0.8668]], "relaxed_in": "r²SCAN", "starting_structure": "a calculated one, made by putting other elements into a structure from the Materials Project or the Crystallography Open Database and relaxing it with the learned potential PET-OMat"}, "ground_state": {"method": "r²SCAN", "program": "our DFT code", "energy_above_hull_meV_per_atom": 7, "magnetic_order": "none"}, "notes_on_the_results": {"notes": ["At Pd, Sn1, Sn2, Sn3 and Sn4, a coarser mesh of k-points may change the gradient by up to a quarter, or by 0.04 × 10²¹ V/m² where it is small.", "Where the asymmetry is near 1, Vzz's sign and axis say little.", "The remaining notes are on the crystal's structure and ground state.", "The crystal lies 7 meV per atom above another structure of this formula, one built by analogy in space group Pnma."]}, "run_times": {"this_property": ["Our DFT code, r²SCAN single point with electric field gradients, 2 runs (7 atoms): 21 s (1,008 k-points) and 33 s (1,944 k-points) on 16 vCPUs (AMD EPYC)."]}}